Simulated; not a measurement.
{"series": "Exchange of hydroxide, oxide or water for L, with a charge of 0, to give Sb(III) with 2 × L, at a net charge of 0", "what_changes": "the ligand L", "about": "These values are gathered from the members' own records, and the series may have further members that aren't given here. A pair of members is compared in the methods that have both. The methods disagree on it if two put it in opposite orders, each by more than any stated margin, and it's otherwise too close to tell if one is within that margin. Signs are counted likewise. A percentage is null where the mean size is within the margin. Agreement between methods doesn't show that they're right.", "quantities": [{"quantity": "log₁₀ K of exchange, with 12 outer waters", "methods_and_checks": ["Single points in def2-TZVPD and SMD water, with any CCSD(T) in a local approximation (DLPNO) and near its basis limit, on B3LYP-D4's structures and vibrations of the lowest forms that a learned potential proposed, at 25 °C. Any CCSD(T) has ωB97M-V's outer waters. All methods share their arrangements, which scatter by about 6 kJ/mol a solute, so small differences between members may be chance. We found too few measured constants of this sort to check it. As a rough guide, this is the check of our binding constants. Against 553 binding constants that were measured, or follow from measured constants, ωB97M-V's values with 12 outer waters were 2.5 powers of ten off on average (50% of their mean size), with a mean error of +1.8."], "members": [{"member": "acetate, as C₂H₄O₂", "note": "[Sb(C₂H₃O₂)(OH)₂(H₂O)] + C₂H₄O₂ ⇌ [Sb(C₂H₃O₂)₂(OH)(H₂O)] + H₂O.", "ωB97M-V": 0.2, "PBE0-D3(BJ)": -0.6, "r²SCAN-D4": -0.6}, {"member": "fluoride, as HF", "note": "[SbF(OH)₂(H₂O)] + HF ⇌ [SbF₂(OH)(H₂O)₂]. Its record lists a doubt.", "ωB97M-V": 3.9, "PBE0-D3(BJ)": 2.1, "r²SCAN-D4": 2.2, "CCSD(T)": 2.4}, {"member": "glycinate, as C₂H₅NO₂", "note": "[Sb(C₂H₄NO₂)(OH)₂(H₂O)] + C₂H₅NO₂ ⇌ [Sb(C₂H₄NO₂)₂(OH)(H₂O)] + H₂O. Its record lists a doubt.", "ωB97M-V": 1.9, "PBE0-D3(BJ)": 1.8, "r²SCAN-D4": 2.4, "CCSD(T)": 1.5}, {"member": "phosphate, as H₃PO₄", "note": "[Sb(H₂PO₄)(OH)₂(H₂O)₂] + H₃PO₄ ⇌ [Sb(H₂PO₄)₂(OH)(H₂O)] + 2 H₂O.", "ωB97M-V": 2.4, "PBE0-D3(BJ)": 2.1, "r²SCAN-D4": 1.5, "CCSD(T)": 3.0}, {"member": "silicate, as H₄SiO₄", "note": "[Sb(H₃SiO₄)(OH)₂] + H₄SiO₄ ⇌ [Sb(H₃SiO₄)₂(OH)(H₂O)].", "ωB97M-V": 1.0, "PBE0-D3(BJ)": -0.9, "r²SCAN-D4": -0.9, "CCSD(T)": -0.4}], "agreement": {"margin": 0.5, "all methods": {"on_each_member's_sign": {"agree": 3, "disagree": 1, "too_close_to_tell": 1}, "on_each_pair's_order": {"agree": 6, "disagree": 2, "too_close_to_tell": 2}}, "PBE0-D3(BJ) against ωB97M-V": {"on_each_member's_sign": {"agree": 3, "disagree": 1, "too_close_to_tell": 1}, "on_each_pair's_order": {"agree": 6, "disagree": 0, "too_close_to_tell": 4}, "mean_difference": -0.98, "mean_absolute_difference_as_percent_of_the_mean_size": 52.1, "mean_absolute_difference_in_changes_between_members_as_percent_of_their_mean_size": 58.0}, "r²SCAN-D4 against ωB97M-V": {"on_each_member's_sign": {"agree": 3, "disagree": 1, "too_close_to_tell": 1}, "on_each_pair's_order": {"agree": 7, "disagree": 0, "too_close_to_tell": 3}, "mean_difference": -0.96, "mean_absolute_difference_as_percent_of_the_mean_size": 61.7, "mean_absolute_difference_in_changes_between_members_as_percent_of_their_mean_size": 64.8}, "CCSD(T) against ωB97M-V": {"on_each_member's_sign": {"agree": 3, "disagree": 0, "too_close_to_tell": 1}, "on_each_pair's_order": {"agree": 4, "disagree": 1, "too_close_to_tell": 1}, "mean_difference": -0.675, "mean_absolute_difference_as_percent_of_the_mean_size": 42.4, "mean_absolute_difference_in_changes_between_members_as_percent_of_their_mean_size": 79.3}}}, {"quantity": "log₁₀ K of exchange, with no outer waters", "methods_and_checks": ["Single points in def2-TZVPD and SMD water, with any CCSD(T) in a local approximation (DLPNO) and near its basis limit, on B3LYP-D4's structures and vibrations of the lowest forms that a learned potential proposed, at 25 °C. Each species' form was chosen by ωB97M-V, allowing for outer waters, and so needn't be its lowest without them, or in another method. We found too few measured constants of this sort to check it. As a rough guide, this is the check of our binding constants. Against 553 binding constants that were measured, or follow from measured constants, ωB97M-V's values with no outer waters were 9.3 powers of ten off on average (185% of their mean size), with a mean error of +9.3."], "members": [{"member": "acetate, as C₂H₄O₂", "note": "[Sb(C₂H₃O₂)(OH)₂(H₂O)] + C₂H₄O₂ ⇌ [Sb(C₂H₃O₂)₂(OH)(H₂O)] + H₂O.", "ωB97M-V": -2.0, "PBE0-D3(BJ)": -1.5, "r²SCAN-D4": -1.5, "LC-ωPBE-D3(BJ)": -2.1, "CCSD(T)": -2.3}, {"member": "fluoride, as HF", "note": "[SbF(OH)₂(H₂O)] + HF ⇌ [SbF₂(OH)(H₂O)₂]. Its record lists a doubt.", "ωB97M-V": 4.2, "PBE0-D3(BJ)": 3.9, "r²SCAN-D4": 4.6, "LC-ωPBE-D3(BJ)": 4.0, "CCSD(T)": 2.7}, {"member": "glycinate, as C₂H₅NO₂", "note": "[Sb(C₂H₄NO₂)(OH)₂(H₂O)] + C₂H₅NO₂ ⇌ [Sb(C₂H₄NO₂)₂(OH)(H₂O)] + H₂O. Its record lists a doubt.", "ωB97M-V": -1.1, "PBE0-D3(BJ)": -0.6, "r²SCAN-D4": -1.0, "LC-ωPBE-D3(BJ)": -1.3, "CCSD(T)": -1.6}, {"member": "phosphate, as H₃PO₄", "note": "[Sb(H₂PO₄)(OH)₂(H₂O)₂] + H₃PO₄ ⇌ [Sb(H₂PO₄)₂(OH)(H₂O)] + 2 H₂O.", "ωB97M-V": 4.5, "PBE0-D3(BJ)": 5.0, "r²SCAN-D4": 4.0, "LC-ωPBE-D3(BJ)": 5.8, "CCSD(T)": 5.1}, {"member": "silicate, as H₄SiO₄", "note": "[Sb(H₃SiO₄)(OH)₂] + H₄SiO₄ ⇌ [Sb(H₃SiO₄)₂(OH)(H₂O)].", "ωB97M-V": -0.6, "PBE0-D3(BJ)": -0.4, "r²SCAN-D4": -0.3, "LC-ωPBE-D3(BJ)": -0.3, "CCSD(T)": -2.0}], "agreement": {"margin": 0.5, "all methods": {"on_each_member's_sign": {"agree": 4, "disagree": 0, "too_close_to_tell": 1}, "on_each_pair's_order": {"agree": 6, "disagree": 1, "too_close_to_tell": 3}}, "PBE0-D3(BJ) against ωB97M-V": {"on_each_member's_sign": {"agree": 4, "disagree": 0, "too_close_to_tell": 1}, "on_each_pair's_order": {"agree": 8, "disagree": 0, "too_close_to_tell": 2}, "mean_difference": 0.28, "mean_absolute_difference_as_percent_of_the_mean_size": 16.1, "mean_absolute_difference_in_changes_between_members_as_percent_of_their_mean_size": 10.4}, "r²SCAN-D4 against ωB97M-V": {"on_each_member's_sign": {"agree": 4, "disagree": 0, "too_close_to_tell": 1}, "on_each_pair's_order": {"agree": 7, "disagree": 0, "too_close_to_tell": 3}, "mean_difference": 0.16, "mean_absolute_difference_as_percent_of_the_mean_size": 14.5, "mean_absolute_difference_in_changes_between_members_as_percent_of_their_mean_size": 12.6}, "LC-ωPBE-D3(BJ) against ωB97M-V": {"on_each_member's_sign": {"agree": 4, "disagree": 0, "too_close_to_tell": 1}, "on_each_pair's_order": {"agree": 8, "disagree": 0, "too_close_to_tell": 2}, "mean_difference": 0.22, "mean_absolute_difference_as_percent_of_the_mean_size": 16.9, "mean_absolute_difference_in_changes_between_members_as_percent_of_their_mean_size": 19.1}, "CCSD(T) against ωB97M-V": {"on_each_member's_sign": {"agree": 5, "disagree": 0}, "on_each_pair's_order": {"agree": 7, "disagree": 0, "too_close_to_tell": 3}, "mean_difference": -0.62, "mean_absolute_difference_as_percent_of_the_mean_size": 34.7, "mean_absolute_difference_in_changes_between_members_as_percent_of_their_mean_size": 29.0}}}, {"quantity": "the product's shortest bond from the centre to that ligand, in Å", "methods_and_checks": ["B3LYP-D4 in C-PCM water, with no outer waters. Each species' form was chosen by ωB97M-V, allowing for outer waters, and so needn't be its lowest without them, or in another method."], "members": [{"member": "acetate, as C₂H₄O₂", "note": "In [Sb(C₂H₃O₂)₂(OH)(H₂O)].", "B3LYP-D4": 2.104}, {"member": "fluoride, as HF", "note": "In [SbF₂(OH)(H₂O)₂].", "B3LYP-D4": 2.014}, {"member": "glycinate, as C₂H₅NO₂", "note": "In [Sb(C₂H₄NO₂)₂(OH)(H₂O)].", "B3LYP-D4": 2.358}, {"member": "phosphate, as H₃PO₄", "note": "In [Sb(H₂PO₄)₂(OH)(H₂O)].", "B3LYP-D4": 2.067}, {"member": "silicate, as H₄SiO₄", "note": "In [Sb(H₃SiO₄)₂(OH)(H₂O)].", "B3LYP-D4": 2.02}]}]}